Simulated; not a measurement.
{"formula": "AgMn3(H2AsO4)(AsO4)2", "space_group": "C2/c", "property": "altermagnetism and spin splitting", "method": {"name": "r²SCAN+U (U = 1.7 eV on Mn)", "program": "dft", "known_error": "Its classing of a given order agreed with a second analysis for all 137 antiferromagnets in our tests, so it is as sure as the calculated order and structure."}, "notes": ["These values belong to the calculated collinear order, which may well not be the real one, and another order would have others.", "The remaining notes are on the crystal's structure and ground state.", "In our tests on oxides of divalent Mn or Ni, the gap in r²SCAN with a U was mostly too narrow, by up to 1.8 eV.", "r²SCAN+U can choose the wrong magnetic order, or give one to a crystal that really has none."], "caution": "Some of these results are doubtful; see the notes after them.", "values": {"is_altermagnet": false, "largest_spin_moment_within_a_sphere_μB": 4.29, "best_other_order_less_best_altermagnet_meV_per_magnetic_atom": -0.1}, "structure": {"cell": {"a": 12.411, "b": 12.693, "c": 6.916, "beta": 113.56}, "sites": [["Ag", "4e", 0, 0.0039, 0.25], ["Mn", "4e", 0, 0.712, 0.25], ["Mn", "8f", 0.1999, 0.1584, 0.6114], ["H", "8f", 0.1133, 0.4834, 0.2973], ["As", "4e", 0, 0.3183, 0.25], ["As", "8f", 0.2209, 0.1174, 0.1144], ["O", "8f", 0.0341, 0.247, 0.4697], ["O", "8f", 0.1145, 0.4002, 0.2692], ["O", "8f", 0.1357, 0.4093, 0.835], ["O", "8f", 0.1496, 0.0013, 0.0999], ["O", "8f", 0.1523, 0.1776, 0.8778], ["O", "8f", 0.2113, 0.1902, 0.311]], "relaxed_in": "r²SCAN+U (U = 1.7 eV on Mn)", "starting_structure": "a measured one from the Crystallography Open Database"}, "ground_state": {"method": "r²SCAN+U", "program": "dft", "energy_above_hull_meV_per_atom": 0, "magnetic_order": "antiferromagnetic", "kind_of_order_is_decided_in_this_method": false}, "notes_on_the_results": {"notes": ["In the calculated order, spins are opposed in all of the Mn2–Mn2 pairs at 3.29 Å and in half of the Mn1–Mn2 pairs at 3.42 Å. An element's sites are numbered as they come in the structure. The real crystal's pattern can be another.", "It isn't an altermagnet, since an inversion takes one spin's atoms to the other's, which makes the two spins' bands the same at every k-point. Of the orders that were searched, the best altermagnet lies within 0.5 meV per Mn of it, which is too close to rank. That compares the best order of each sort on the structure and k-points of the search's rougher runs, and so leaves out what each gains by relaxing.", "The remaining notes are on the crystal's structure and ground state.", "The magnetic order is undecided, since the lowest states are too close to rank with confidence.", "The gap depends on the order: in r²SCAN+U and on the same k-points, another state, with a net moment of 5.0 μB per formula unit, has a gap that is 0.14 eV narrower."]}}